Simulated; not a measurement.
{"formula": "CoRhIr4", "space_group": "Pmmn", "property": "magnetic moments under pressure", "method": {"name": "r²SCAN, from cells of slightly less and more volume with the shape and atoms relaxed, at 0 K", "program": "dft", "known_error": "In our tests of r²SCAN on three strongly magnetic metals, the net moment's fall with pressure was within 12% of the measured one in two of them, but three times too small in YFe₂, and in 29 crystals whose d ln m/d ln V was 1 or more, another meta-GGA found no magnetic order in half, and typically differed by a factor of two in the rest."}, "notes": ["The values leave out spin–orbit coupling.", "The remaining notes are on the crystal's structure and ground state.", "r²SCAN puts the magnetic metals Cr, Fe and Co too low in energy beside many of their compounds, so one that has been made can seem unstable, most of all where that element is among its competing phases.", "r²SCAN can give a metal moments that are too large, or that the real one lacks, and can choose the wrong order."], "values": {"log_moment_slope_with_log_volume": 1.7, "hydrostatic_bulk_modulus_GPa": 322}, "structure": {"origin_choice": 2, "cell": {"a": 3.791, "b": 8.019, "c": 5.386}, "sites": [["Co", "2a", 0.25, 0.25, 0.1262], ["Rh", "2a", 0.25, 0.25, 0.625], ["Ir", "4e", 0.25, 0.5818, 0.1232], ["Ir", "4e", 0.25, 0.5843, 0.6278]], "relaxed_in": "r²SCAN", "starting_structure": "a calculated one from the Alexandria database"}, "ground_state": {"method": "r²SCAN", "program": "dft", "energy_above_hull_meV_per_atom": 21, "magnetic_order": "antiferromagnetic"}, "notes_on_the_results": {"notes": ["With 2% less and more volume (steps of 0.02 in ln V), and the shape and atoms relaxed, in the same magnetic order, the pressure changes by +6.77 and −6.13 GPa, which is a bulk modulus of 322 GPa. Each 1% of volume changes a by 0.35%, b by 0.33% and c by 0.32%.", "The integral of the spin density's size, which is 0.45 μB per atom, changes by −3.51% when squeezed and by +3.29% when stretched, so d ln m/d ln V is 1.70."]}, "run_times": {"this_property": ["r²SCAN relaxation in a fixed cell, 8 runs (24 atoms, 264 k-points, spin-polarised): from 24 s (1 step) to 92 s (3 steps) on 16 vCPUs, summing to 8.7 min."]}}